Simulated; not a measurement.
{"formula": "Mg2Ge", "space_group": "Fm-3m", "property": "point defect", "of": {"defect": "Li on Mg's site"}, "method": {"name": "DD-RSH-CAM supercell at one k-point, with the atoms held where r²SCAN left them after a search in PBEsol, and corrected for its size", "program": "VASP 6.6.1, with our DFT code for the band gap and the permittivities, and pydefect 0.10.1 for the correction", "known_error": "Four deep acceptors' levels were 0.4 to 1.2 eV deeper than measured."}, "notes": ["Charges from +1 to −1 were calculated, in a supercell of 48 atoms whose images lie 11.0 Å apart. There, at one mean-value k-point, away from Γ, VASP relaxed six defect structures with PBEsol, and then, with r²SCAN, the best at each charge that the defect held. A relaxation stops, often at its first step in the second functional, once it is predicted to gain under 4 meV more in the first or 8 meV in the second, and that gain is counted. One that runs out of steps may have up to 50 meV left. The size correction (after Kumagai and Oba) uses a static permittivity of 19.6.", "Only the nearest neighbours are listed, so longer bonds may be left out.", "A shallow level's depth isn't the hybrid's own, since the model takes its mass and permittivity from the study in r²SCAN."], "caution": "Some of these results are doubtful; see the notes after them.", "structure": {"cell": {"a": 6.367}, "sites": [["Mg", "8c", 0.25, 0.25, 0.25], ["Ge", "4a", 0, 0, 0]], "relaxed_in": "r²SCAN", "starting_structure": "a measured one from the Crystallography Open Database"}, "values": {"host_band_gap_eV": 0.49, "stable_charges": [0, -1], "transition_levels": [{"charges": "0/-1", "above_valence_band_eV": 0.02, "below_conduction_band_eV": 0.46, "kind": "shallow acceptor"}]}, "ground_state": {"method": "r²SCAN", "program": "our DFT code", "energy_above_hull_meV_per_atom": 0, "magnetic_order": "none"}, "notes_on_the_results": {"notes": ["VASP then ran DD-RSH-CAM on two of the defect's structures and on the perfect cell, with the atoms held. Those are the states that were stable in r²SCAN or might become so, and the hybrid hasn't tested any other charge. The valence-band top is the perfect cell's highest level, moved by r²SCAN's step from its k-point to the true top, and the gap of 0.5 eV is DD-RSH-CAM's by our DFT code. DD-RSH-CAM's share of exact exchange falls from 100% at short range to 8% at long range, which is the inverse of the crystal's electronic permittivity, and is half way between at 0.4 Å.", "As the Fermi level rises through the gap, the defect's charge goes from 0 to −1. (0/−1) is shallow: no deeper state of its hole was found, and a hydrogen-like model with a calculated band mass of 0.61 free-electron masses binds it by roughly 0.022 eV. No positive state was found to be stable in the gap.", "Counting from the valence-band top, the study from r²SCAN's energies, in HSE06's gap of 0.5 eV, has (0/−1) shallow, about 0.022 eV from the valence-band top by a hydrogen-like model.", "At a charge of −1, it has 4 Ge at 2.77 Å and 6 Mg at 3.12 Å, where Mg had 4 Ge at 2.76 Å and 6 Mg at 3.18 Å.", "In DD-RSH-CAM some of the charge is in a band at a charge of 0, so that state is left out.", "These further numbers aren't settled. A state at a charge of 0 isn't counted, since some of the charge is in a band. If it is counted, then by DD-RSH-CAM's own states, at 0 and −1, (0/−1) lies 0.16 eV inside the valence band. The energy of so spread a hole depends on the cell. At its one k-point, the perfect crystal's highest filled level lies 0.47 eV below the valence-band top, and the hole gains up to 0.15 eV by exchange with itself.", "The remaining notes are on the crystal's structure and ground state.", "In r²SCAN, a gap as narrow as this crystal's is often half the real one, or less."]}, "run_times": {"this_property": ["Our DFT code, r²SCAN DFPT permittivity and Born charges with their ground state (3 atoms, 6×6×6 k-mesh, 9×9×9 k-mesh for the density and further k-points of its own for the field's response): 18 s on 4 vCPUs (AMD EPYC).", "Our DFT code, RPA@r²SCAN dielectric matrix at one q-point with its ground state (3 atoms, 2×2×2 k-mesh, 579 empty bands, 150 eV screening cutoff): 4 s on 4 vCPUs (Intel Xeon).", "Our DFT code, DD-RSH-CAM single point (3 atoms, 6×6×6 k-mesh): 9 s on 16 vCPUs (AMD EPYC).", "Our DFT code, DD-RSH-CAM's screened stand-in single point with band energies (3 atoms, 6×6×6 k-mesh, bands at 1 k-point): 12 s on 16 vCPUs (AMD EPYC).", "Our DFT code, r²SCAN single point (3 atoms, 5×5×5 k-mesh): 3 s on 4 vCPUs (Intel Xeon).", "Our DFT code, HSE06 single point with band energies (3 atoms, 6×6×6 k-mesh, bands at 1 k-point): 9 s on 16 vCPUs (Intel Xeon).", "Our DFT code, r²SCAN single point with band energies (3 atoms, 7×7×7 k-mesh, bands at 4 k-points): 4 s on 4 vCPUs (Intel Xeon).", "Our DFT code, r²SCAN DFPT Γ-point phonons, permittivity and Born charges with their ground state (3 atoms, 6×6×6 k-mesh, 9×9×9 k-mesh for the density and further k-points of its own for the field's response): 27 s on 4 vCPUs (Intel Xeon).", "pydefect, finite-size charge corrections, 6 runs: 1 to 2 s each on 4 vCPUs (AMD EPYC), summing to 11 s.", "Its runs, timed or not, include those on the perfect crystal, and the semilocal search for the defect's structures."]}}